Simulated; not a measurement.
{"material": "amorphous SiO₂/largely crystalline HfO₂ with an oxide layer of 50% Ce and 50% Sr", "family": "dipole layers between amorphous silica and largely crystalline hafnia", "design": {"dopant": "Sr", "codopant": "Ce", "share": 50}, "added_cations_1e14_per_cm2": {"Ce": 3.63, "Sr": 3.63}, "method": "Learned potentials made this structure. NEP89 quenched the two films, and PET-MAD relaxed them, and then, with every mass set to 25 u, melted the middle of the stack at 5000 K, held it at 3200 K for 4.5 ps, cooled it to 1400 K in 9 ps and then to 100 K, and relaxed it. r²SCAN at 500 eV (PAW, Γ point, dipole correction) then relaxed it for up to 12 steps, towards 0.12 eV/Å. Atoms tagged 0 stayed where the potentials put them, and those tagged 2 moved as one body. The undoped stacks' and crystalline oxides' values were calculated beforehand in the DFT code, with the same PAW files. A threshold shift is the vacuum step of a blank, which is the same stack with a layer of HfO₂, less this stack's.", "check_against_measurements": "This method missed its check: for six elements, differences between mean shifts were 0.32 V off, where 0.25 was allowed and predicting no change gives 0.44. That supports a large change's direction, and not its size. The other quantities are unchecked. No measured shift was compared for Ce. Measured with Sr alone, in other stacks: the most negative of five caps of unknown dose (Kirsch et al., Applied Physics Letters, 2008), whose shifts were 0.25 to 0.6 V in size (Sivasubramani et al., VLSI Symposium 2007).", "limits": "There is no silicon channel, gate metal or fixed charge, and the layer was put at the interface by hand. The potentials have no explicit long-range electrostatics. PET-MAD's energies favour large dipoles more than r²SCAN's do, so it probably exaggerates differences between layers. The slab's free faces can set its gap. The melt's height is fixed by an assumed volume for each oxide, which the added thickness mostly repeats.", "note": "This is one small glass. Its step scatters from glass to glass by 0.6 to 1.2 V, depending on the layer, so only the mean of many is a prediction. A state's shares are as the DFT code divides it among the atoms, and another division would give other shares.", "zero_of_the_shifts": "The blank only adds HfO₂ to HfO₂, which should shift nothing, yet its vacuum step lies 0.26 ± 0.05 V from that of the stack with no layer, for an unknown cause. So the zero of these shifts is unsure by about that much, and those from the blank were mostly more negative than the measured ones.", "threshold_shift_of_all_cells_V": {"mean": -0.709, "standard_error": 0.071, "cells": 123, "mean_from_the_stack_with_no_layer": -0.44}, "r2SCAN": {"vacuum_step_hafnia_less_silica_eV": -1.3, "slab_gap_eV": 1.06, "highest_filled_state_shares": {"O": 0.95, "Si": 0.03, "Hf": 0.0, "Sr": 0.02, "Ce": 0.0}, "lowest_empty_state_shares": {"O": 0.04, "Si": 0.0, "Hf": 0.0, "Sr": 0.0, "Ce": 0.96}, "threshold_shift_V": 0.033, "largest_force_left_eV_per_angstrom": 0.07, "dopants": {"Ce": {"effective_coordination_number": 4.91, "oxygen_bond_angstrom": 2.213, "share_of_its_oxygens_on_Si": 0.44, "share_of_its_oxygens_on_Hf": 0.5}, "Sr": {"effective_coordination_number": 5.63, "oxygen_bond_angstrom": 2.537, "share_of_its_oxygens_on_Si": 0.79, "share_of_its_oxygens_on_Hf": 0.29}}, "Si_O_Si_bridges": 39, "oxygens_on_one_Si": 18, "O_O_bonds": 0}, "structure_from_the_learned_potentials": {"cell_angstrom": [10.5, 10.5, 29.0], "elements": "O O Si O O O O O O Si Si O Si Si Si O O O Si O O O Si O O O Si Si O O Si O O O Si O Si O O Si O O O O O Si O Si O Si Si O O Si Si Si O O O O O Si O O O O Si Si O O O O Hf O O Hf Hf O O Hf O O O Hf O O O O O O O O O Hf O O O Hf Hf O O Hf O Hf O O Hf O Hf O Hf O O O Hf O Hf Hf O O O O O Hf Hf O Hf Hf Hf Hf O O O O O O Hf O O O O Hf O O O O O O Sr O O O Ce Sr O Sr O O Sr Ce O Ce Ce O", "tags": "01111011100000101111101111100001011011100010001001100011011011101101010121122121111122211211222211222111122221212111122222112112111111221122222211111111111111111111", "positions_angstrom": [[4.499, 5.243, 7.895], [0.426, 2.622, 14.067], [6.088, 6.333, 11.773], [5.72, 9.455, 13.623], [1.993, 2.435, 9.526], [5.368, 9.921, 7.724], [7.149, 7.376, 11.264], [9.315, 0.879, 10.681], [10.038, 6.969, 12.177], [0.792, 3.009, 8.545], [7.914, 2.068, 6.271], [8.447, 5.785, 8.404], [2.76, 0.124, 5.53], [0.438, 2.083, 5.76], [1.136, 7.147, 12.404], [2.792, 8.955, 5.117], [2.545, 2.819, 12.062], [0.935, 7.721, 14.0], [5.533, 5.311, 13.891], [1.792, 8.274, 11.387], [9.251, 10.384, 13.277], [0.823, 3.657, 5.376], [3.214, 8.348, 10.531], [6.168, 0.802, 9.736], [3.606, 0.229, 12.839], [7.475, 2.962, 10.307], [9.455, 3.219, 13.723], [3.788, 9.513, 7.918], [1.086, 4.467, 7.826], [6.609, 2.054, 5.266], [2.963, 7.455, 5.948], [5.524, 5.54, 10.443], [4.731, 3.863, 5.64], [6.372, 1.501, 12.207], [4.22, 5.592, 9.463], [4.02, 1.155, 5.112], [3.068, 3.118, 10.578], [1.678, 8.864, 16.433], [4.36, 8.599, 11.63], [8.201, 5.135, 6.947], [9.337, 1.757, 5.518], [6.716, 5.608, 6.378], [9.352, 3.212, 12.057], [8.079, 3.522, 6.975], [2.84, 0.066, 7.15], [6.01, 0.874, 8.14], [3.538, 7.026, 9.728], [5.057, 2.26, 5.798], [9.622, 5.495, 6.177], [9.026, 2.418, 10.624], [6.14, 2.099, 10.748], [3.342, 8.028, 7.425], [1.396, 0.926, 5.07], [5.08, 5.308, 6.365], [1.872, 8.837, 14.833], [6.739, 8.803, 14.732], [7.493, 1.018, 7.461], [5.475, 1.848, 15.743], [4.983, 6.597, 12.991], [1.676, 6.366, 5.965], [3.082, 4.629, 10.052], [4.193, 9.261, 13.098], [9.976, 3.198, 9.517], [4.261, 6.503, 5.567], [3.282, 9.579, 9.484], [4.526, 4.06, 13.701], [0.707, 5.04, 6.314], [8.776, 0.545, 14.636], [0.707, 1.94, 7.342], [4.666, 2.703, 10.494], [5.08, 1.998, 7.411], [1.474, 10.304, 14.366], [9.125, 4.762, 22.391], [9.551, 7.591, 15.924], [6.804, 5.145, 12.791], [3.874, 2.176, 23.496], [7.374, 2.176, 23.498], [5.95, 8.224, 16.006], [5.623, 6.125, 23.871], [2.231, 8.981, 18.623], [2.17, 7.524, 20.08], [6.844, 5.163, 17.857], [7.656, 7.745, 13.968], [9.358, 6.787, 14.184], [0.37, 8.899, 22.115], [9.126, 3.32, 23.92], [3.873, 8.898, 22.112], [3.544, 2.633, 17.886], [9.035, 2.265, 19.794], [3.877, 6.176, 21.913], [9.798, 0.332, 15.889], [2.238, 4.737, 15.979], [7.368, 8.897, 22.113], [9.118, 10.011, 22.398], [7.371, 6.178, 21.913], [9.119, 0.876, 23.87], [3.902, 7.749, 18.185], [0.265, 6.467, 19.773], [5.621, 10.014, 22.401], [7.378, 3.648, 22.104], [2.122, 3.318, 23.914], [0.16, 1.21, 19.809], [6.094, 10.212, 20.051], [9.852, 9.129, 17.122], [9.18, 4.919, 20.318], [0.374, 6.179, 21.911], [5.626, 4.764, 22.389], [5.622, 0.88, 23.877], [0.37, 7.421, 23.501], [2.914, 2.192, 14.885], [3.872, 7.422, 23.501], [6.315, 7.391, 19.011], [9.118, 8.566, 23.925], [5.342, 2.382, 19.834], [1.991, 4.137, 17.985], [0.511, 5.402, 18.195], [7.182, 1.554, 19.91], [0.372, 2.175, 23.495], [2.121, 6.122, 23.867], [3.876, 3.646, 22.103], [2.122, 0.876, 23.868], [0.37, 0.928, 21.912], [5.578, 5.144, 20.341], [7.446, 5.711, 19.727], [7.368, 7.422, 23.502], [5.711, 5.549, 15.464], [3.486, 1.417, 19.664], [2.121, 10.01, 22.396], [5.458, 6.637, 17.228], [3.775, 6.274, 19.805], [0.314, 8.139, 18.567], [4.086, 5.239, 17.996], [2.132, 10.293, 20.288], [9.046, 10.19, 20.317], [3.879, 0.928, 21.914], [2.121, 8.565, 23.924], [7.623, 8.862, 19.685], [6.988, 1.77, 17.945], [7.369, 0.928, 21.914], [0.374, 3.648, 22.101], [5.619, 8.569, 23.93], [2.125, 4.762, 22.389], [9.122, 6.124, 23.869], [5.624, 3.322, 23.916], [9.401, 4.783, 14.201], [2.284, 4.979, 20.102], [8.413, 2.161, 14.429], [3.468, 0.082, 18.141], [8.736, 5.532, 10.548], [1.771, 2.421, 19.727], [3.362, 8.481, 14.262], [8.034, 9.388, 17.862], [5.546, 3.287, 17.524], [0.973, 0.801, 12.255], [7.464, 10.189, 15.207], [7.676, 9.744, 11.546], [0.756, 2.736, 17.242], [8.807, 7.284, 19.863], [5.714, 10.314, 17.241], [1.484, 1.197, 16.204], [1.914, 5.78, 12.532], [2.178, 4.152, 14.065], [4.808, 1.825, 13.828], [0.584, 0.098, 18.152]]}, "structure_after_r2SCAN": {"cell_angstrom": [10.5, 10.5, 29.0], "elements": "O O Si O O O O O O Si Si O Si Si Si O O O Si O O O Si O O O Si Si O O Si O O O Si O Si O O Si O O O O O Si O Si O Si Si O O Si Si Si O O O O O Si O O O O Si Si O O O O Hf O O Hf Hf O O Hf O O O Hf O O O O O O O O O Hf O O O Hf Hf O O Hf O Hf O O Hf O Hf O Hf O O O Hf O Hf Hf O O O O O Hf Hf O Hf Hf Hf Hf O O O O O O Hf O O O O Hf O O O O O O Sr O O O Ce Sr O Sr O O Sr Ce O Ce Ce O", "tags": "01111011100000101111101111100001011011100010001001100011011011101101010121122121111122211211222211222111122221212111122222112112111111221122222211111111111111111111", "positions_angstrom": [[4.499, 5.243, 7.895], [0.528, 2.723, 14.023], [6.126, 6.394, 11.733], [5.806, 9.503, 13.528], [1.998, 2.43, 9.528], [5.368, 9.921, 7.724], [7.185, 7.424, 11.194], [9.359, 0.937, 10.657], [10.078, 7.063, 12.187], [0.792, 3.009, 8.545], [7.914, 2.068, 6.271], [8.447, 5.785, 8.404], [2.76, 0.124, 5.53], [0.438, 2.083, 5.76], [1.174, 7.238, 12.399], [2.792, 8.955, 5.117], [2.622, 2.858, 12.049], [1.006, 7.808, 13.998], [5.68, 5.337, 13.855], [1.811, 8.382, 11.392], [9.368, 10.465, 13.237], [0.823, 3.657, 5.376], [3.214, 8.369, 10.511], [6.192, 0.813, 9.732], [3.695, 0.245, 12.711], [7.503, 2.997, 10.279], [9.549, 3.3, 13.696], [3.788, 9.513, 7.918], [1.086, 4.467, 7.826], [6.609, 2.054, 5.266], [2.963, 7.455, 5.948], [5.478, 5.624, 10.437], [4.731, 3.863, 5.64], [6.448, 1.552, 12.184], [4.188, 5.629, 9.447], [4.02, 1.155, 5.112], [3.102, 3.123, 10.548], [1.82, 8.987, 16.385], [4.41, 8.543, 11.574], [8.201, 5.135, 6.947], [9.337, 1.757, 5.518], [6.716, 5.608, 6.378], [9.398, 3.283, 12.035], [8.079, 3.522, 6.975], [2.84, 0.066, 7.15], [6.01, 0.874, 8.14], [3.431, 7.032, 9.698], [5.057, 2.26, 5.798], [9.622, 5.495, 6.177], [9.05, 2.471, 10.617], [6.18, 2.125, 10.72], [3.342, 8.028, 7.425], [1.396, 0.926, 5.07], [5.08, 5.308, 6.365], [1.974, 8.934, 14.785], [6.837, 8.891, 14.645], [7.493, 1.018, 7.461], [5.568, 1.863, 15.708], [5.089, 6.64, 13.018], [1.676, 6.366, 5.965], [3.08, 4.629, 10.023], [4.278, 9.286, 13.006], [9.993, 3.248, 9.508], [4.261, 6.503, 5.567], [3.298, 9.605, 9.478], [4.669, 4.09, 13.67], [0.707, 5.04, 6.314], [8.877, 0.626, 14.59], [0.707, 1.94, 7.342], [4.702, 2.719, 10.469], [5.08, 1.998, 7.411], [1.582, 10.396, 14.304], [9.346, 4.975, 22.32], [9.635, 7.705, 15.932], [6.9, 5.193, 12.7], [4.094, 2.388, 23.425], [7.594, 2.389, 23.427], [6.066, 8.311, 15.923], [5.843, 6.337, 23.8], [2.437, 9.137, 18.571], [2.392, 7.706, 20.033], [7.061, 5.28, 17.796], [7.781, 7.845, 13.892], [9.455, 6.87, 14.209], [0.59, 9.111, 22.044], [9.347, 3.533, 23.849], [4.094, 9.11, 22.041], [3.766, 2.806, 17.829], [9.262, 2.45, 19.699], [4.098, 6.389, 21.842], [9.902, 0.422, 15.842], [2.486, 4.89, 15.912], [7.588, 9.109, 22.042], [9.339, 10.223, 22.327], [7.592, 6.391, 21.842], [9.34, 1.089, 23.8], [4.114, 7.916, 18.12], [0.485, 6.628, 19.703], [5.842, 10.227, 22.33], [7.598, 3.86, 22.034], [2.343, 3.53, 23.843], [0.376, 1.38, 19.738], [6.272, 10.357, 20.016], [10.002, 9.25, 17.108], [9.413, 5.106, 20.244], [0.594, 6.391, 21.84], [5.847, 4.977, 22.318], [5.843, 1.092, 23.806], [0.591, 7.634, 23.43], [3.032, 2.271, 14.812], [4.093, 7.635, 23.43], [6.516, 7.533, 18.94], [9.338, 8.779, 23.854], [5.602, 2.528, 19.701], [2.217, 4.311, 17.91], [0.759, 5.601, 18.104], [7.439, 1.67, 19.794], [0.592, 2.387, 23.424], [2.342, 6.335, 23.796], [4.096, 3.859, 22.032], [2.342, 1.088, 23.797], [0.59, 1.14, 21.841], [5.791, 5.328, 20.278], [7.659, 5.863, 19.651], [7.589, 7.634, 23.431], [5.929, 5.555, 15.425], [3.702, 1.594, 19.584], [2.342, 10.222, 22.325], [5.66, 6.732, 17.175], [3.988, 6.453, 19.742], [0.522, 8.316, 18.541], [4.293, 5.392, 17.934], [2.337, 10.49, 20.216], [9.22, 10.391, 20.232], [4.1, 1.14, 21.843], [2.342, 8.778, 23.853], [7.801, 8.995, 19.675], [7.223, 1.875, 17.829], [7.59, 1.14, 21.844], [0.594, 3.86, 22.03], [5.839, 8.782, 23.859], [2.346, 4.974, 22.318], [9.343, 6.337, 23.798], [5.845, 3.535, 23.845], [9.48, 4.863, 14.18], [2.497, 5.162, 20.038], [8.509, 2.241, 14.4], [3.65, 0.257, 18.065], [8.806, 5.59, 10.554], [1.979, 2.592, 19.63], [3.448, 8.543, 14.196], [8.199, 9.537, 17.85], [5.772, 3.376, 17.377], [1.043, 0.857, 12.184], [7.542, 10.284, 15.119], [7.791, 9.761, 11.512], [0.965, 2.921, 17.138], [9.018, 7.448, 19.775], [5.887, 10.38, 17.226], [1.583, 1.31, 16.139], [1.97, 5.882, 12.49], [2.308, 4.243, 14.007], [4.875, 1.836, 13.775], [0.76, 0.258, 18.077]]}, "run_times": ["melt and quench of 2 cells with the learned potential PET-MAD, 64 runs (164 atoms): 2,319 to 6,924 s each on 4 vCPUs (AMD EPYC, Intel Xeon).", "r²SCAN relaxation, 128 runs (164 atoms): 512 to 8,379 s each on 16 vCPUs (AMD EPYC, Intel Xeon).", "HSE06 single point, 4 runs (164 atoms): 915 to 1,430 s each on 16 vCPUs (Intel Xeon)."]}